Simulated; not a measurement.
{"material": "amorphous Zn₇₁Ga₁₅W₁₄ oxide", "nominal_atomic_percent": {"Ga": 6.37, "O": 57.54, "W": 5.94, "Zn": 30.15}, "how_its_cells_were_made": "The learned potential PET-MAD-S 1.6 cooled 6 melts of about 99 atoms (starting temperature 2200 to 2700 K) at 48 to 60 K/ps, with its pressure corrected to DFT's, to 45% of their starting temperature, and then to 300 K in a few ps. VASP, in r²SCAN+rVV10 without spin, then relaxed each glass's atoms and volume at 0 K. Springs kept the hot anions from pairing. So fast a quench leaves more disorder than a real glass has, and the composition may really crystallise or unmix.", "cell": "Number 3 of 6. One cell's values scatter about the glass's.", "atoms_in_the_cell": {"Ga": 6, "O": 57, "W": 6, "Zn": 30}, "structure": {"method": "A learned potential's quench, last relaxed in r²SCAN+rVV10 by our DFT code.", "cubic_cell_side_angstrom": 10.679, "positions_angstrom": {"Ga": [[8.79, 3.87, 3.46], [8.68, 7.84, 10.55], [6.76, 2.65, 5.76], [10.36, 9.26, 5.09], [5.7, 8.65, 9.03], [9.26, 3.78, 7.96]], "O": [[2.68, 8.47, 6.34], [4.37, 7.41, 9.33], [5.58, 4.95, 8.97], [3.76, 0.33, 5.91], [2.72, 8.07, 0.81], [8.11, 3.87, 1.78], [8.56, 9.59, 0.37], [0.91, 10.34, 6.05], [2.86, 8.66, 3.45], [4.39, 6.19, 6.96], [10.52, 3.11, 3.14], [1.78, 1.27, 2.68], [10.39, 1.09, 0.49], [5.65, 9.8, 10.5], [7.59, 7.59, 3.61], [10.31, 5.14, 7.27], [5.12, 3.44, 5.72], [10.35, 7.77, 6.35], [4.01, 9.88, 8.31], [2.17, 1.25, 7.7], [8.51, 9.58, 5.31], [10.3, 2.03, 5.65], [0.56, 9.24, 1.45], [5.27, 8.5, 4.88], [7.74, 0.57, 2.34], [7.62, 3.4, 7.2], [7.25, 6.44, 6.52], [1.49, 9.37, 8.66], [8.36, 4.68, 9.35], [7.4, 1.79, 10.11], [4.34, 1.16, 3.26], [10.26, 0.22, 3.73], [5.79, 6.64, 1.65], [6.75, 0.84, 5.97], [9.54, 10.54, 8.14], [0.13, 8.07, 3.68], [1.5, 6.22, 2.21], [3.47, 5.25, 10.34], [3.11, 3.69, 2.41], [6.55, 9.38, 7.58], [7.8, 2.59, 4.27], [5.17, 2.27, 0.99], [5.02, 1.88, 8.51], [3.13, 3.86, 7.86], [9.01, 6.67, 1.21], [2.08, 2.68, 4.89], [10.21, 2.44, 8.71], [9.95, 7.44, 9.31], [7.01, 7.42, 9.74], [3.29, 0.34, 0.79], [5.14, 6.06, 4.18], [0.34, 4.64, 10.68], [2.0, 6.37, 8.37], [5.41, 9.15, 2.47], [2.39, 2.61, 0.16], [9.23, 5.41, 4.28], [2.27, 5.93, 5.07]], "W": [[0.59, 1.84, 4.12], [5.88, 7.45, 3.23], [3.58, 1.95, 1.86], [1.58, 8.0, 2.39], [3.69, 5.43, 8.48], [2.53, 10.02, 7.21]], "Zn": [[0.18, 5.78, 9.13], [3.14, 2.21, 9.12], [10.34, 8.78, 8.07], [5.32, 0.35, 7.22], [4.29, 10.12, 4.23], [9.4, 6.84, 3.03], [9.07, 4.88, 0.49], [8.07, 10.58, 7.02], [6.6, 3.21, 8.93], [9.61, 10.52, 1.85], [2.48, 7.98, 9.58], [0.2, 1.22, 7.35], [3.5, 2.37, 6.21], [3.7, 7.2, 5.31], [5.76, 5.25, 5.92], [7.3, 6.01, 8.42], [2.56, 4.46, 4.05], [8.04, 0.56, 4.25], [9.13, 6.18, 6.04], [0.42, 2.73, 10.43], [2.09, 4.72, 0.92], [6.96, 8.33, 5.94], [6.91, 9.86, 1.34], [9.02, 0.72, 9.81], [1.11, 6.41, 6.45], [1.39, 0.25, 0.86], [5.58, 0.98, 10.11], [5.35, 6.17, 10.6], [7.28, 2.23, 1.38], [4.14, 9.3, 0.96]]}}, "density": {"method": "The volume that VASP's r²SCAN+rVV10 gave after the learned potential's quench.", "known_error": "It was 4% from the measured density (root mean square) in 45 oxide glasses and dense films.", "g_per_cm3": 5.99}, "thermal_conductivity": {"method": "Calculated by the harmonic theory of Allen and Feldman, in r²SCAN+rVV10 without spin, by our plane-wave PAW DFT code. That relaxed the cell's atoms again at its volume, to 0.003 eV/Å, and found its force constants by perturbation theory, at 500 eV and Γ. They were interpolated to 4×4×4 wavevectors, with the long-ranged forces of the Born charges. A mode's diffusivity sums its couplings to the others by the heat flux, and we gave that sum's delta function a Gaussian's standard deviation of 0.97 meV, which is four spacings of the lower half of the modes. The modes have Bose–Einstein statistics, and the structure is frozen at every temperature. Anharmonicity, the long free paths of sound waves, any electrons' heat and a film's interfaces are left out.", "known_error": "It usually reads low, and it failed its check on films. For about 55 bulk oxide glasses at room temperature, it gave a median 0.8 of the measured value, and 0.65 to 1.1 for eight in ten. About a quarter of those were measured as diffusivities, which we multiplied by our own heat capacities. For 19 oxide and nitride films the median was 0.8 too, but that range was 0.5 to 1.6, and it predicted the changes between one laboratory's films no better than assuming none. In–Zn and In–Ga–Zn oxides read 0.45 to 0.75, and no oxide of Hf or Zr could be checked. Other temperatures are nearly unchecked, and the cold values can be much lower still, as Si₃N₄'s was at 100 K.", "at_300_k_w_per_m_k": 0.702, "along_x_y_and_z_at_300_k_w_per_m_k": [0.708, 0.694, 0.705], "by_temperature_w_per_m_k": {"100 K": 0.415, "150 K": 0.532, "200 K": 0.61, "250 K": 0.664, "300 K": 0.702, "400 K": 0.75, "500 K": 0.776, "600 K": 0.791}}, "dielectric_response": {"method": "Perturbation theory in r²SCAN+rVV10 by our DFT code, on a shifted 2×2×2 mesh, with the ions' part from the harmonic modes at Γ. One soft mode can dominate that part in a cell.", "known_error": "These weren't themselves checked against measurements. In 356 oxide cells both constants were a median 2% above those of a method in VASP, whose static constant erred by about 25% against measured oxides. That one was 1.6 to 1.8 times too high for five of nine films with much La or Zr, and only 0.4 to 0.6 of the four highest measured constants, those of Nb₂O₅, SrTa₂O₆, LaLuO₃ and a bismuth borate.", "electronic_dielectric_constant": 4.08, "static_dielectric_constant": 15.6, "mean_born_charges_e": {"Ga": 2.98, "O": -2.1, "W": 5.92, "Zn": 2.2}}, "run_times": ["r²SCAN+rVV10 relaxation, perturbation theory with a field and Allen–Feldman sums in our DFT code (99 atoms): 541 s on 16 vCPUs (AMD EPYC)."]}